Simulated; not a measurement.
{"formula": "PbNi2F6", "space_group": "P-31m", "property": "effective masses", "method": {"name": "r²SCAN+U without spin–orbit coupling or phonons, as the bare bands' conductivity masses, averaged over each edge's carriers at 300 K", "program": "The DFT code and BoltzTraP2 26.3.1"}, "notes": ["A carrier's mass is the harmonic mean over directions.", "The distance to the next band is the least at one k-point, among the states within 0.1 eV of the edge.", "Spin–orbit coupling on its heavy atoms can change the masses markedly.", "The moments are held in their order, which a real crystal may have lost at 300 K. Another order, even of nearly the same energy, can halve or double a heavy mass.", "These masses can depend strongly on the U, and with the same U two codes differed by a quarter in one of our tests. Real carriers in such a crystal may hop as small polarons, which are left out.", "The remaining notes are on the crystal's structure and ground state.", "In our tests on five chlorides and bromides, the gap in r²SCAN with a U was up to 1.5 eV too narrow. We have tested no fluoride, whose gap may be several eV too narrow.", "With spin–orbit coupling a gap in r²SCAN+U is usually too narrow, so it needn't be nearer the real one than the gap without.", "r²SCAN+U can choose the wrong magnetic order, or give one to a crystal that really has none."], "caution": "Some of these results are doubtful; see the notes after them.", "structure": {"cell": {"a": 5.276, "c": 5.284}, "sites": [["Pb", "1a", 0, 0, 0], ["Ni", "2d", "1/3", "2/3", 0.5], ["F", "6k", 0.3665, 0, 0.2907]], "relaxed_in": "r²SCAN+U (U = 2.4 eV on Ni)", "starting_structure": "a calculated one from the Alexandria database"}, "values": {"electron_mass_mₑ": 6.5, "electron_masses_by_direction_mₑ": {"in the ab plane": 7.1, "along c": 5.6}, "electron_density_of_states_mass_mₑ": 13, "effective_density_of_conduction_states_at_300_K_per_cm3": 1.2e+21, "distance_to_the_next_conduction_band_of_its_spin_eV": 0.0, "hole_mass_mₑ": 2.1, "hole_masses_by_direction_mₑ": {"in the ab plane": 2.4, "along c": 1.7}, "hole_density_of_states_mass_mₑ": 3.2, "effective_density_of_valence_states_at_300_K_per_cm3": 1.4e+20, "distance_to_the_next_valence_band_of_its_spin_eV": 0.32}, "ground_state": {"method": "r²SCAN+U", "program": "dft", "energy_above_hull_meV_per_atom": 16, "magnetic_order": "antiferromagnetic", "kind_of_order_is_decided_in_this_method": false}, "notes_on_the_results": {"notes": ["The magnetic cell is twice as large as the crystal's primitive cell. That folds the bands, so the next band can be the same one, brought from another wavevector.", "The remaining notes are on the crystal's structure and ground state.", "The magnetic order is undecided, since the lowest states are too close to rank with confidence.", "The gap depends on the order: in r²SCAN+U and on the same k-points, another state, with a net moment of 4.0 μB per formula unit, has a gap that is 0.18 eV narrower."], "on_the_method": {"known_error": "We have no test on magnets or on bands as narrow as its electrons', whose masses depend strongly on the functional and the U, and whose real carriers often hop as small polarons."}}, "run_times": {"this_property": ["r²SCAN+U single point with band energies, 6 runs (18 atoms, 196 k-points, spin-polarised): from 8 s (bands at 2 k-points) to 2.0 min (bands at 320 k-points) on 16 vCPUs, summing to 3.7 min.", "BoltzTraP2, band interpolation and Boltzmann transport (18 atoms, 14 bands, 221 irreducible k-points): 7 s on 4 vCPUs (AMD EPYC).", "Together these used 60 vCPU-minutes."]}}